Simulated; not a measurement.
{"formula": "Ru2Ge3", "space_group": "P-4c2", "property": "Seebeck coefficient against doping and temperature", "of": {"carriers": "holes"}, "method": {"name": "Boltzmann equation at a constant relaxation time, on HSE06's bands with spin–orbit coupling, as our own script fitted them to its levels and r²SCAN's", "program": "The DFT code and BoltzTraP2 26.3.1", "known_error": "In our tests on 16 doped crystals with gaps under 1 eV in r²SCAN, it missed 66 measured coefficients by 20 μV/K in the median, and nine in ten by under 70. Our checks add no k-points between the lines that a note describes, so a value can occasionally be off by several times what they show, above all where many bands cross near an edge, as in a supercell."}, "notes": ["In an intermetallic compound of a transition metal, HSE06 can make the gap far too wide.", "Each mass is that of one parabolic band with as many holes and the same conductivity or Seebeck coefficient. Those are of the holes alone, and count the undoped crystal's own among them.", "The values without an axis are for grains of all orientations side by side.", "While one sign of carrier conducts, the coefficient depends on how the relaxation time changes with energy, and not on its length. The second set of values has scattering in proportion to the density of states, which in doped crystals missed measurements by more, nearly always falling short, and sometimes had the wrong sign.", "The highest power factor is sought among the dopings of 10¹⁷ to 10²¹ per cm³ that give the coefficient the carriers' own sign, and leave the Fermi level within 0.5 eV of the gap.", "Doping only moves the Fermi level in the static crystal's bands, which is crude at 10²¹ per cm³. Phonon drag and polarons are left out, and whether the crystal can be so doped or so heated isn't calculated.", "The remaining notes are on the crystal's structure and ground state.", "A real form can lie above another if it is made at high pressure or temperature. DFT can also misrank two forms, as r²SCAN puts rutile above anatase, and hcp Co above bcc.", "In an intermetallic compound, boride, carbide or silicide of a transition metal, the gap in r²SCAN can be too wide as well as too narrow."], "caution": "Some of these results are doubtful; see the notes after them.", "values": {"net_doping_per_cm3": [1e+18, 1e+19, 1e+20, 1e+21], "seebeck_coefficient_microvolt_per_K": {"300 K": [333, 152, 43, null], "600 K": [423, 232, 79, null], "900 K": [371, 281, 115, null]}, "seebeck_coefficient_with_scattering_by_density_of_states_microvolt_per_K": {"300 K": [287, 113, 23, null], "600 K": [372, 183, 43, null], "900 K": [377, 228, 63, null]}, "seebeck_coefficient_by_axis_microvolt_per_K": {"a": {"300 K": [335, 153, 46, null], "600 K": [426, 235, 87, null], "900 K": [327, 288, 128, null]}, "c": {"300 K": [332, 150, 40, null], "600 K": [421, 229, 73, null], "900 K": [406, 276, 105, null]}}, "conductivity_over_relaxation_time_1e18_per_ohm_m_s": {"300 K": [0.11, 1.1, 9.2, null], "600 K": [0.1, 1.0, 8.9, null], "900 K": [0.17, 0.95, 8.2, null]}, "conductivity_over_relaxation_time_by_axis_1e18_per_ohm_m_s": {"a": {"300 K": [0.066, 0.65, 5.8, null], "600 K": [0.064, 0.63, 5.8, null], "900 K": [0.11, 0.6, 5.5, null]}, "c": {"300 K": [0.2, 1.9, 16, null], "600 K": [0.18, 1.8, 15, null], "900 K": [0.28, 1.6, 14, null]}}, "undoped_seebeck_coefficient_microvolt_per_K": {"600 K": 507, "900 K": 329}, "undoped_seebeck_coefficient_with_scattering_by_density_of_states_microvolt_per_K": {"600 K": 630, "900 K": 413}, "undoped_seebeck_coefficient_by_axis_microvolt_per_K": {"a": {"600 K": 362, "900 K": 232}, "c": {"600 K": 628, "900 K": 414}}, "undoped_conductivity_over_relaxation_time_1e18_per_ohm_m_s": {"600 K": 0.0055, "900 K": 0.12}, "undoped_conductivity_over_relaxation_time_by_axis_1e18_per_ohm_m_s": {"a": {"600 K": 0.0038, "900 K": 0.081}, "c": {"600 K": 0.009, "900 K": 0.19}}, "undoped_carriers_of_each_sign_per_cm3": {"600 K": 4.8e+16, "900 K": 1.1e+18}, "fermi_level_below_the_valence_band_top_eV": {"300 K": [-0.03, 0.05, 0.25, null], "600 K": [-0.12, 0.01, 0.24, null], "900 K": [-0.2, -0.05, 0.21, null]}, "conductivity_mass_in_electron_masses": {"300 K": [0.26, 0.26, 0.31, null], "600 K": [0.27, 0.28, 0.32, null], "900 K": [0.3, 0.3, 0.35, null]}, "seebeck_mass_in_electron_masses": {"300 K": [0.29, 0.29, 0.31, null], "600 K": [0.29, 0.29, 0.3, null], "900 K": [0.3, 0.3, 0.31, null]}, "highest_power_factor_over_relaxation_time_1e10_W_per_m_K2_s": {"300 K": 2.5, "600 K": 6.6, "900 K": 11}, "doping_at_that_power_factor_per_cm3": {"300 K": 1e+19, "600 K": 4e+19, "900 K": 6e+19}, "seebeck_coefficient_at_that_power_factor_microvolt_per_K": {"300 K": 136, "600 K": 139, "900 K": 146}, "gap_of_these_bands_eV": 0.78}, "structure": {"cell": {"a": 5.736, "c": 9.278}, "sites": [["Ru", "2a", 0, 0, 0.25], ["Ru", "2d", 0.5, 0.5, 0], ["Ru", "4i", 0, 0.5, 0.1233], ["Ge", "4e", 0.3265, 0.3265, 0.25], ["Ge", "8j", 0.1517, 0.2823, 0.9143]], "relaxed_in": "r²SCAN", "starting_structure": "a calculated one from the Materials Project"}, "ground_state": {"method": "r²SCAN", "program": "dft", "energy_above_hull_meV_per_atom": 6, "magnetic_order": "none"}, "notes_on_the_results": {"notes": ["The bands are r²SCAN's, corrected by a fit to HSE06's own levels at 36 k-points. Near the edges the fit misses a point that is left out of it by about 8 meV, on average.", "The bands have a gap of 0.78 eV, against a gap of 0.46 eV in r²SCAN with spin–orbit coupling. HSE06 was made self-consistent on a thin k-mesh, which can widen a narrow gap by about 0.05 eV.", "Within 0.3 eV of their top, the valence bands have maxima at Γ (one valley).", "The sums count the calculated bands' states within 1.2 eV of the band edges, with BoltzTraP2's limit on the Fermi function's argument (fd._FD_XMAX) set to 60. For the second set, our script finds the mean squared velocity at each energy in bins of 0.005 meV, on up to eight randomly shifted k-meshes.", "BoltzTraP2 interpolated the bands from 480 k-points that symmetry leaves distinct, and misses further points near the edges by about 1 meV. The crystal's lattice planes lie up to 9.3 Å apart, so each k-point near a band edge was put on a line of 16 across the zone, at right angles to those planes. As a check, the sums were repeated with lines of half as many, and with a Fourier series that is smoother from one line to the next, each time with other random shifts. That changes the given tables of Seebeck coefficients and conductivities by 2% or less, with a coefficient's size taken as at least 86 μV/K and at most 500.", "The undoped crystal's own electrons and holes change the coefficient by 10 μV/K or more up to 10¹⁸ per cm³ at 900 K, and the second set's often at heavier doping and lower temperature too. Those values hang on the gap, and on giving electrons and holes the same relaxation time.", "The undoped values hang on the gap, and the coefficient above all on the assumption that electrons and holes have the same relaxation time. At 600 K they hold only for a perfect crystal, since a real one's defects can outnumber so few carriers. At 300 K so few carriers cross the gap that they aren't given.", "A null Seebeck coefficient at one doping is where the Fermi level would lie over 0.5 eV beyond the gap, which wasn't calculated.", "The remaining notes are on the crystal's structure and ground state.", "The crystal lies 6 meV per atom above another structure of this formula, one from the Materials Project in space group Pbcn."]}, "run_times": {"this_property": ["r²SCAN+SOC single point with band energies, 14 runs (20 atoms, 64 k-points): from 41 s (bands at 9 k-points) to 4.6 min (bands at 53 k-points) on 16 vCPUs, summing to 34 min.", "Gaussian-process model of a hybrid's correction to the bands, 3 runs: 1 to 3 s each on 4 vCPUs (Intel Xeon), summing to 6 s.", "HSE06+SOC single point with band energies, 5 runs (20 atoms, 18 k-points, bands at 6 k-points, light settings): 2.8 to 4.3 min each on 32 vCPUs (AMD EPYC), summing to 19 min.", "BoltzTraP2, band interpolation and Boltzmann transport, 3 runs (20 atoms, 26 bands): from 21 s to 23 s (both of those: 480 irreducible k-points) on 4 vCPUs (AMD EPYC), summing to 65 s.", "BoltzTraP2, band interpolation and search for valleys (20 atoms, 26 bands, 118 irreducible k-points): 3 s on 4 vCPUs (AMD EPYC).", "Together these used 19 vCPU-hours."]}}